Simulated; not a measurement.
{"formula": "Na3YSc2S6", "space_group": "C2/m", "property": "refractive index and optical absorption", "method": {"name": "r²SCAN by independent particles, moved to HSE06's gap, without excitons, local fields, phonons or spin–orbit coupling", "program": "dft", "known_error": "In our tests on 54 crystals with direct gaps over 1.2 eV, it missed the refractive index measured below the gap by 3% on average, while Abbe numbers were about a quarter too high, and absorption near the edge was often only half the measured."}, "notes": ["The onsets share the error of HSE06's gap. In our tests on 150 semiconductors to which it gave 1 to 4 eV, HSE06 missed the measured gap by 0.3 eV on average, and was up to about 1 eV too narrow in ionic ones.", "Coordinates of k are in the reciprocal axes of the conventional cell.", "The remaining notes are on the crystal's structure and ground state.", "The gap in r²SCAN is typically 20 to 30% too narrow, by our tests."], "values": {"refractive_index_at_long_wavelengths": 2.28, "electronic_permittivity": 5.21, "refractive_index_at_589_nm": 2.41, "refractive_index_at_589_nm_by_polarisation": {"perpendicular to the ab plane": 2.29, "along b": 2.47, "along a": 2.47}, "birefringence_at_long_wavelengths": 0.14, "birefringence_at_589_nm": 0.183, "abbe_number": 13, "onset_of_direct_absorption_at_1_per_μm_eV": 3.73, "onset_above_band_gap_eV": 0.82, "onset_of_direct_absorption_at_10_per_μm_eV": 3.82, "direct_absorption_at_589_nm_per_μm": 0, "efficiency_of_an_ideal_solar_cell_0.5_μm_thick_by_direct_absorption_percent": 0.5}, "structure": {"cell": {"a": 6.64, "b": 11.504, "c": 6.951, "beta": 108.61}, "sites": [["Na", "2a", 0, 0, 0], ["Na", "4g", 0, 0.3347, 0], ["Y", "2d", 0, 0.5, 0.5], ["Sc", "4h", 0, 0.167, 0.5], ["S", "4i", 0.2278, 0, 0.7212], ["S", "8j", 0.2467, 0.327, 0.7205]], "relaxed_in": "r²SCAN", "starting_structure": "a calculated one from the Alexandria database"}, "ground_state": {"method": "r²SCAN", "program": "dft", "energy_above_hull_meV_per_atom": 8, "magnetic_order": "none"}, "notes_on_the_results": {"notes": ["Every transition is moved up by 0.69 eV, which makes the least direct gap 3.39 eV, as in HSE06. The band gap in HSE06 is 2.90 eV, and without phonons nothing is absorbed between the two.", "The transition across r²SCAN's least direct gap, at a point near k = (0, 0.81, 0), is forbidden or nearly so: its Kane energy 2|p|²/m is under 0.01 eV. The first transition at that point whose mean Kane energy is 1 eV or more lies 0.76 eV higher.", "Direct absorption that is under 1 per μm, but can still matter in a thick piece, begins at the least direct gap of 3.39 eV.", "The polarisations' onsets lie close together: their spread, from where one reaches 1 per μm to where all do, is 0.02 eV.", "Up to 10 eV, the mean ε₂, smoothed by 0.1 eV, has peaks of 9.9 at 4.2 eV, 8.4 at 6.1 eV and 5.5 at 8.3 eV.", "Sunlight (AM1.5G) offers 2.4 mA/cm² above the band gap of 2.90 eV, of which a film 500 nm thick on a mirror, with no reflection at its front, absorbs 0.2 by direct transitions. With only the radiative loss of a perfect absorber with that gap, a film's efficiency would be 0.5%. With so indirect a gap a real film also absorbs with a phonon's help, as silicon does, and could be far more efficient."]}, "run_times": {"this_property": ["HSE06 single point with band energies (12 atoms, 36 k-points, bands at 4 k-points): 19 s on 16 vCPUs (Intel Xeon).", "r²SCAN single point with independent-particle optics (12 atoms, 80 k-points, 112 bands, k·p interpolation between the k-points): 1.8 min on 4 vCPUs (Intel Xeon).", "r²SCAN single point with independent-particle optics (12 atoms, 80 k-points, 1 k-point for the optics, 38 empty bands): 23 s on 4 vCPUs (Intel Xeon).", "Together these used 14 vCPU-minutes."]}}